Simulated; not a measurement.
{"formula": "Mg3MnAu12", "space_group": "P4/mmm", "property": "orbital make-up of the electronic states", "method": {"name": "r²SCAN, with Löwdin's projections of the states", "program": "our DFT code", "known_error": "In our tests on 61 crystals, our DFT code and VASP agreed within 0.05 eV on a centre and 1 point on a share nine times in ten, but another choice of orbitals often changes a share by 10 to 60% of itself, and typically moves a centre by 0.1 eV, or by 0.3 for an early metal's d and 0.7 for a metal's p."}, "notes": ["Our DFT code projects the states on free atoms' orbitals, made orthogonal by Löwdin's method, and our own script averages over energy, so counts and shares are approximate.", "A shell's centre is the mean energy of the middle 80% of its filled states, over all its element's atoms, and its marks are the means around their 10% and 90% points. Its count includes its share of the bonds, so a formally empty shell has one too.", "Energies are from the Fermi level, and states are counted down to −12 eV. A shell may have gaps between its marks, so its centre is a mean and needn't be a level. Weight in a distant band can pull a mark far out, and the centre too.", "Densities of states are of both spins, and are converged to about 5%, except beside narrow peaks and in dips. Those at the Fermi level are averaged over about 0.1 eV, so beside a steep edge they take in its tail.", "These states are calculated without spin–orbit coupling, which would split Au 5d.", "The remaining notes are on the crystal's structure and ground state.", "r²SCAN can give a metal moments that are too large, or that the real one lacks, and can choose the wrong order."], "caution": "Some of these results are doubtful; see the notes after them.", "values": {"filled_shells": {"Mn 3d": {"electrons_per_atom": 5.4, "centre_eV": -3.82, "lower_mark_eV": -5.8, "upper_mark_eV": -2.4}, "Au 5d": {"electrons_per_atom": 9.8, "centre_eV": -4.82, "lower_mark_eV": -6.6, "upper_mark_eV": -2.9}}, "states_at_the_fermi_level_per_eV_per_atom": 0.28, "mean_states_per_eV_per_atom_in_ranges_from_the_fermi_level": {"−1.5 to 0 eV": 0.25, "−0.3 to 0 eV": 0.33, "0 to 0.3 eV": 0.3, "0 to 1.5 eV": 0.34}, "shares_at_the_fermi_level_percent": {"Au 5d": 22, "Mn 3d": 6, "the rest": 71}, "states_at_the_fermi_level_per_eV_per_atom_of_its_element": {"Mn 3d": 0.28, "Au 5d": 0.085}}, "structure": {"cell": {"a": 4.101, "c": 16.401}, "sites": [["Mg", "1a", 0, 0, 0], ["Mg", "2g", 0, 0, 0.2507], ["Mn", "1b", 0, 0, 0.5], ["Au", "1c", 0.5, 0.5, 0], ["Au", "1d", 0.5, 0.5, 0.5], ["Au", "2h", 0.5, 0.5, 0.251], ["Au", "4i", 0, 0.5, 0.1254], ["Au", "4i", 0, 0.5, 0.3762]], "relaxed_in": "r²SCAN", "starting_structure": "a calculated one from the Alexandria database"}, "ground_state": {"method": "r²SCAN", "program": "our DFT code", "energy_above_hull_meV_per_atom": 27, "magnetic_order": "antiferromagnetic"}, "notes_on_the_results": {"notes": ["Within 1.5 eV of the Fermi level the density of states, per eV and atom and averaged over about 0.1 eV, is highest (0.41) at +1.25 eV. Within 1.5 eV of the Fermi level it is lowest (0.14) at −1.10 eV.", "The rest of the states lies in shells that aren't named, such as most elements' outer s, or in no orbital, as between the atoms. At the Fermi level it is so large that the named shells are a poor description. Most metals' empty p shells aren't projected on, so their neighbours' counts and shares take in part of that weight."]}, "run_times": {"this_property": ["Our DFT code, r²SCAN single point with density of states (32 atoms, 135 k-points, 512-point k-mesh for the density of states, spin-polarised): 2.6 min on 16 vCPUs (AMD EPYC)."]}}